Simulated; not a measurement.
{"formula": "KrF2", "space_group": "P4_2/mnm", "property": "spin–orbit splittings at the band edges", "method": {"name": "r²SCAN with spin–orbit coupling", "program": "dft", "known_error": "In our tests on 11 semiconductors with no atom heavier than tellurium, r²SCAN's split-off energies were typically 5% under the measured ones (in Carrier and Wei, arXiv:cond-mat/0403409), while its gaps are usually too narrow, and its spin splittings have had only one test against measurement (Sakano et al., arXiv:1205.3005)."}, "notes": ["The bands, and so the gap, were made self-consistent with spin–orbit coupling, with no atom moved.", "The crystal has an inversion, which with time reversal keeps every level twofold, so no band's spins are split.", "Coordinates of k are in the reciprocal axes of the conventional cell.", "The remaining notes are on the crystal's structure and ground state.", "A real form can lie above another if it is made at high pressure or temperature. DFT can also misrank two forms, as r²SCAN puts rutile above anatase, and hcp Co above bcc.", "In a crystal of molecules, the gap in r²SCAN+rVV10 was typically 35 to 45% narrower than by G₀W₀ in our tests."], "values": {"r²SCAN_gap_without_the_coupling_eV": 3.28, "r²SCAN_gap_with_the_coupling_eV": 3.28, "valence_top_at": "Γ", "conduction_bottom_at": "near k = (0.26, 0.26, 0.01)", "valence_spin_splitting_meV": 0, "valence_spin_splitting_coefficient_α_eV_Å": 0, "conduction_spin_splitting_meV": 0, "conduction_spin_splitting_coefficient_α_eV_Å": 0}, "structure": {"cell": {"a": 4.481, "c": 5.732}, "sites": [["Kr", "2a", 0, 0, 0], ["F", "4f", 0.2998, 0.2998, 0]], "relaxed_in": "r²SCAN+rVV10", "starting_structure": "a calculated one from the Materials Project"}, "ground_state": {"method": "r²SCAN+rVV10", "program": "dft", "energy_above_hull_meV_per_atom": 19, "magnetic_order": "none"}, "notes_on_the_results": {"notes": ["Without the coupling, neither edge is a threefold level that lies clear of the other bands, so no split-off energy is given.", "The remaining notes are on the crystal's structure and ground state.", "The crystal lies 19 meV per atom above another structure of this formula, a measured one (COD 4319839) in space group I4/mmm."]}, "run_times": {"this_property": ["r²SCAN single point, 2 runs (6 atoms): 4 s (72 k-points) and 6 s (360 k-points) on 4 vCPUs (Intel Xeon).", "r²SCAN single point with band energies, 3 runs (6 atoms, 72 k-points): from 4 s (bands at 18 k-points) to 9 s (bands at 95 k-points) on 4 vCPUs (Intel Xeon), summing to 19 s.", "r²SCAN+SOC single point with band energies (6 atoms, 72 k-points, with a search for the band edges over many further k-points): 9 s on 16 vCPUs (Intel Xeon).", "Together these used 4.3 vCPU-minutes."]}}